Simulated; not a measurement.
{"formula": "BeAlSiO4(OH)", "space_group": "P2_1/c", "property": "orbital make-up of the electronic states", "method": {"name": "r²SCAN, with Löwdin's projections of the states", "program": "our DFT code", "known_error": "In our tests on 61 crystals, our DFT code and VASP agreed within 0.05 eV on a centre and 1 point on a share nine times in ten, but another choice of orbitals often changes a share by 10 to 60% of itself, and typically moves a centre by 0.1 eV, or by 0.3 for an early metal's d and 0.7 for a metal's p."}, "notes": ["Our DFT code projects the states on free atoms' orbitals, made orthogonal by Löwdin's method, and our own script averages over energy, so counts and shares are approximate.", "A shell's centre is the mean energy of the middle 80% of its filled states, over all its element's atoms, and its marks are the means around their 10% and 90% points. Its count includes its share of the bonds, so a formally empty shell has one too.", "What a shell has below the lowest energy that is counted, as in the 2s bands of N, O and F, is left out, so its count can be short.", "Energies are from the valence-band top, and states are counted down to −12 eV. A shell may have gaps between its marks, so its centre is a mean and needn't be a level. Weight in a distant band can pull a mark far out, and the centre too.", "The shares of the highest filled and the lowest empty state are means over any states that are degenerate with them. Those within 0.3 eV can differ, since a flatter band nearby can outweigh that state.", "The remaining notes are on the crystal's structure and ground state.", "The gap in r²SCAN is typically 20 to 30% too narrow, by our tests."], "caution": "Some of these results are doubtful; see the notes after them.", "structure": {"cell": {"a": 4.632, "b": 14.328, "c": 4.778, "beta": 100.26}, "sites": [["Be", "4e", 0.043, 0.1989, 0.3262], ["Al", "4e", 0.4574, 0.555, 0.2486], ["H", "4e", 0.512, 0.2043, 0.4783], ["Si", "4e", 0.0362, 0.6004, 0.6771], ["O", "4e", 0.0261, 0.7002, 0.8434], ["O", "4e", 0.1517, 0.6229, 0.3789], ["O", "4e", 0.2631, 0.5324, 0.8815], ["O", "4e", 0.2891, 0.0532, 0.8991], ["O", "4e", 0.3789, 0.168, 0.3418]], "relaxed_in": "r²SCAN", "starting_structure": "a measured one from the Crystallography Open Database"}, "values": {"filled_shells": {"Al 3p": {"electrons_per_atom": 0.7, "centre_eV": -4.19, "lower_mark_eV": -6.6, "upper_mark_eV": -2.2}, "H 1s": {"electrons_per_atom": 0.3, "centre_eV": -5.72, "lower_mark_eV": -6.6, "upper_mark_eV": -3.3}, "Si 3p": {"electrons_per_atom": 0.9, "centre_eV": -4.52, "lower_mark_eV": -6.2, "upper_mark_eV": -2.3}, "O 2p": {"electrons_per_atom": 5.1, "centre_eV": -2.97, "lower_mark_eV": -6.2, "upper_mark_eV": -0.6}}, "shares_within_0.3_eV_of_the_valence_band_top_percent": {"O 2p": 98, "the rest": 1}, "shares_within_0.3_eV_of_the_conduction_band_bottom_percent": {"H 1s": 16, "O 2p": 4, "Al 3p": 2, "Si 3p": 1, "the rest": 76}, "shares_of_the_highest_filled_state_percent": {"O 2p": 99, "the rest": 1}, "shares_of_the_lowest_empty_state_percent": {"H 1s": 17, "O 2p": 3, "the rest": 80}}, "ground_state": {"method": "r²SCAN", "program": "our DFT code", "energy_above_hull_meV_per_atom": 0, "magnetic_order": "none"}, "notes_on_the_results": {"notes": ["The rest of the states lies in shells that aren't named, such as most elements' outer s, or in no orbital, as between the atoms. At the conduction-band bottom it is so large that the named shells are a poor description."]}, "run_times": {"this_property": ["Our DFT code, r²SCAN single point with density of states (36 atoms, 108 k-points, 576-point k-mesh for the density of states): 54 s on 16 vCPUs (AMD EPYC)."]}}